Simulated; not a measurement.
{"formula": "LaMg2Ga2", "space_group": "P4/mmm", "property": "relaxed structure and formation energy", "method": {"name": "r²SCAN", "program": "dft", "known_error": "On alloys and other crystals with few anions or none in our tests, it missed measured formation enthalpies by 0.05 eV per atom and volumes by 1.5% on average. Its competing phases and elements may have used any of our builds. Put on one zero, their energies agreed within 0.13 meV per atom in nine of ten, but about one magnetic run in fifty ended in another state."}, "notes": ["A learned potential took the relaxation's first steps, and DFT finished it. No distortion of lower symmetry was looked for, except any that an order of spins or orbitals brings, so the crystal may be unstable against one.", "The hull is built from a list of measured and predicted phases of these elements, in the same method. Most of those were relaxed by a learned potential and then loosely by DFT, which in a few left the potential's cell as it was.", "The states at the Fermi level are averaged over about 0.1 eV.", "The formation energy is relative to double hcp La, hcp Mg and α-Ga."], "values": {"formation_energy_eV_per_atom": -0.485, "energy_above_hull_meV_per_atom": 37, "cohesive_energy_eV_per_atom": 3.09, "band_gap_eV": 0.0, "states_at_fermi_level_per_eV_per_atom": 0.49, "unenhanced_sommerfeld_coefficient_mJ_per_K2_per_mol_of_atoms": 1.16, "density_g_per_cm3": 4.71, "volume_Å3_per_atom": 23.06, "magnetic_order": "none", "dimensions_of_bonding": 3, "is_polar": false, "nearest_neighbours_Å": {"Ga–Ga": 2.46, "Mg–Ga": 2.81, "La–Ga": 3.34}, "neighbours": {"La": "8 Ga at 3.34 Å and 8 Mg at 3.71 Å", "Mg": "4 Ga at 2.81 Å, 4 Mg at 3.11 Å and 4 La at 3.71 Å", "Ga": "1 Ga at 2.46 Å, 4 Mg at 2.81 Å and 4 La at 3.34 Å"}, "lowest_mixture_of_other_formulas": [{"formula": "LaMg4Ga2", "space_group": "Cmmm", "share_of_atoms": 0.7, "formation_energy_eV_per_atom": -0.367, "structure_is_from": "Alexandria"}, {"formula": "LaGa2", "space_group": "P6/mmm", "share_of_atoms": 0.3, "formation_energy_eV_per_atom": -0.819, "structure_is_from": "the Materials Project"}], "energy_above_that_mixture_meV_per_atom": 18}, "structure": {"cell": {"a": 4.395, "c": 5.971}, "sites": [["La", "1a", 0, 0, 0], ["Mg", "2e", 0, 0.5, 0.5], ["Ga", "2h", 0.5, 0.5, 0.2061]], "relaxed_in": "r²SCAN", "before_relaxation": {"source": "a calculated one, made by putting other elements into a structure from the Materials Project or the Crystallography Open Database and relaxing it with the learned potential PET-OMat", "space_group": "P4/mmm", "cell": {"a": 4.413, "c": 5.964}, "sites": [["La", "1a", 0, 0, 0], ["Mg", "2e", 0, 0.5, 0.5], ["Ga", "2h", 0.5, 0.5, 0.2068]]}}, "notes_on_the_results": {"notes": ["The crystal lies 37 meV per atom above another structure of this formula, one from OQMD in space group I4/mmm. That structure has a formation energy of −0.523 eV per atom and 22.9 Å³ per atom, and is listed with 5 atoms in its primitive cell. On its own mesh of k-points, that structure's gap is zero in r²SCAN.", "No lower state came from starting with parallel or opposed spins."]}, "run_times": {"relaxation_and_ground_state": ["r²SCAN single point, 9 runs: from 6 s (5 atoms, 72 k-points, spin-polarised) to 19 s (10 atoms, 128 k-points, spin-polarised, light settings) on 4 vCPUs, summing to 1.8 min.", "r²SCAN relaxation (5 atoms, 360 k-points, 5 steps): 11 s on 4 vCPUs (Intel Xeon 6975P-C).", "r²SCAN single point with band energies (5 atoms, 392 k-points, bands at 193 k-points): 34 s on 4 vCPUs (AMD EPYC 7R43).", "Together these used 10 vCPU-minutes."]}}